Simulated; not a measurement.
{"subject": "Segregation of Ru in place of Mo to the coincidence interface of tetragonal MoSi2(110) with Ti-terminated TiN(111)", "series": ["Guests in place of Mo at the coincidence interface of tetragonal MoSi2(110) with Ti-terminated TiN(111), in which the guest changes", "Ru in place of Mo at the interfaces of MoSi2 (C11b), in which the other material or the faces that meet changes"], "method": "Plane-wave PAW r²SCAN, at a cutoff of 510 eV, with no spin–orbit coupling, zero-point energy or entropy. The periodic cell has 135 sites and one guest for every 0.71 nm² of the interface, 9.0 Å from its images. Its size is fixed, and its second interface, whose atoms are held, is 13.6 Å away across the MoSi2. The learned potential PET-MAD proposed forms at the interface from 38 starts. r²SCAN relaxed 6 of those forms, mostly the likeliest to be lowest. The perfect crystal, in a cell of 81 sites, was searched likewise. Throughout, the perfect crystal included, the guest replaces one Mo atom. It may prefer another sort of site, which isn't compared here. A guest beside a vacancy wasn't tried, and a large one may lie lower there. Nor was it tried on the sites of the TiN or inside that, where it may lie lower. Relaxations ran to 0.015 eV/Å, looser than the program's default, on 6 k-points with a Gaussian smearing of 0.25 eV. Each energy is a single point on 35 k-points, at a smearing of 0.15 eV, with a search for lower electronic states, extrapolated to no smearing. In those the program solves a few k-points and interpolates to the rest, which isn't its default, and the search's trials take a coarser mesh. The other cells' meshes are about as dense. The other methods are such single points on r²SCAN's lowest structures, scaled to their own volume of MoSi2: PBEsol (480 eV, lengths × 0.9978) and RPBE (480 eV, lengths × 1.0101). Neighbours are an element's atoms up to 1.25 times as far as its nearest. A segregation energy is a form's energy less that of the guest's lowest form in the perfect crystal, so a negative one means that the interface binds it. The perfect crystal's lowest form was also relaxed in r²SCAN in a cell of 432 sites. That changes its lowest energy by -0.11 eV in r²SCAN, -0.09 eV in PBEsol and -0.08 eV in RPBE, and the segregation energies count from there. Whether the guest would dissolve or precipitate isn't tested.", "known_errors": "In our tests on 6 cases at interfaces, twice the area moved the lowest segregation energy by 0.04 eV on average (8% of the mean size, and at most 0.11 eV), and the change in the work of separation by 0.07 eV on average (8% of the mean size, and at most 0.18 eV). Harder searches on other potentials found a form over 0.05 eV lower, in the bulk or at the interface, in none of 20 random cases, and on the faces in 4 of 20. None of those tests had a compound wire or SiO2. In MoSi2 and WSi2 a defect's energy can converge slowly with the cell's size. So a weak binding's sign may differ at a lower coverage. ", "lab_check": "Too few measurements could be compared to pass or fail our segregation energies at interfaces. Against the only one, a loosely measured enthalpy at Al's interface with Al₂O₃, r²SCAN bound the guest too weakly, by 57% of the measured size.", "clean_interface": {"method": "r²SCAN", "surface_cells_of_wire_and_partner": [4, 9], "angle_between_their_shortest_lattice_vectors_deg": 0.1, "wire_strain_percent": 0, "partner_principal_strains_percent": [0.9, 0.6], "wire_thickness_A": 13.6, "partner_thickness_A": 9.6, "wire_atoms_in_a_full_layer": 12, "wire_atoms_added_at_the_interface": 0, "wires_outer_layers": [{"atoms": 12, "spacing_from_the_partners_first_layer_A": 2.34}], "pairs_across_the_interface": {"Mo-N": {"shortest_A": 3.6}, "Mo-Ti": {"shortest_A": 2.52, "within_3.77_A": {"pairs_per_nm2": 24.0, "mean_A": 3.26}}, "Si-N": {"shortest_A": 3.49}, "Si-Ti": {"shortest_A": 2.47, "within_3.25_A": {"pairs_per_nm2": 19.8, "mean_A": 2.66}}}, "work_of_separation_J_m2": 4.33, "work_of_parting_one_layer_within_the_wire_J_m2": 3.93, "found_by": "learned potentials' searches over translations and the number of the wire's formula units, with the lowest forms relaxed in r²SCAN. The orientation and termination were chosen, and the interface was kept sharp."}, "in_the_perfect_crystal": [{"form": "in place of Mo", "r²SCAN": {"site_without_the_guest": {"neighbours": "10 Si at a mean 2.60 Å and 4 Mo at a mean 3.20 Å", "Voronoi_volume_A3": 13.3}, "guest_to_neighbours_A": {"Si": [2.62, 2.62, 2.62, 2.62, 2.62, 2.62, 2.62, 2.62, 2.63, 2.63], "Mo": [3.18, 3.18, 3.18, 3.18]}, "guest_Voronoi_volume_A3": 13.5, "largest_move_of_the_host_A": 0.02, "guest_Bader_charge_e": -0.7, "guest_Hirshfeld_moment_muB": 0.0}, "PBEsol": {"guest_Hirshfeld_moment_muB": 0.0}, "RPBE": {"guest_Hirshfeld_moment_muB": 0.0}}], "at_the_interface": [{"form": "in place of Mo, 1.1 Å from the plane (the roomiest site)", "such_places_per_nm2": 1.41, "r²SCAN": {"site_without_the_guest": {"neighbours": "1 Ti at a mean 2.52 Å, 8 Si at a mean 2.64 Å and 2 Mo at a mean 3.20 Å", "Voronoi_volume_A3": 14.4}, "guest_to_neighbours_A": {"Si": [2.42, 2.42, 2.6, 2.6, 2.63, 2.66, 2.66, 2.72], "Ti": [2.56], "Mo": [3.04, 3.04]}, "guest_Voronoi_volume_A3": 13.4, "largest_move_of_the_host_A": 0.21, "guest_Bader_charge_e": -1.07, "guest_Hirshfeld_moment_muB": 0.0, "segregation_energy_eV": -0.84}, "PBEsol": {"guest_Hirshfeld_moment_muB": 0.0}, "RPBE": {"guest_Hirshfeld_moment_muB": 0.0}}, {"form": "in place of Mo, 1.2 Å from the plane", "such_places_per_nm2": 1.41, "r²SCAN": {"site_without_the_guest": {"neighbours": "8 Si at a mean 2.58 Å, 4 Ti at a mean 3.17 Å and 2 Mo at a mean 3.15 Å", "Voronoi_volume_A3": 14.0}, "guest_to_neighbours_A": {"Si": [2.5, 2.51, 2.56, 2.56, 2.57, 2.57, 2.59, 2.61], "Ti": [2.97, 2.97, 3.56, 3.6], "Mo": [3.05, 3.05]}, "guest_Voronoi_volume_A3": 13.9, "largest_move_of_the_host_A": 0.03, "guest_Bader_charge_e": -1.04, "guest_Hirshfeld_moment_muB": 0.0, "segregation_energy_eV": -0.83}}, {"form": "in place of Mo, 1.2 Å from the plane", "such_places_per_nm2": 2.82, "r²SCAN": {"site_without_the_guest": {"neighbours": "8 Si at a mean 2.60 Å, 4 Ti at a mean 3.14 Å and 2 Mo at a mean 3.19 Å", "Voronoi_volume_A3": 14.0}, "guest_to_neighbours_A": {"Si": [2.5, 2.5, 2.56, 2.58, 2.6, 2.62, 2.63, 2.65], "Ti": [2.91, 2.91, 3.52, 3.55], "Mo": [3.11, 3.11]}, "guest_Voronoi_volume_A3": 14.0, "largest_move_of_the_host_A": 0.03, "guest_Bader_charge_e": -1.06, "guest_Hirshfeld_moment_muB": 0.0, "segregation_energy_eV": -0.77}}, {"form": "in place of Mo, 3.4 Å from the plane", "such_places_per_nm2": 2.82, "r²SCAN": {"site_without_the_guest": {"neighbours": "10 Si at a mean 2.62 Å and 4 Mo at a mean 3.20 Å", "Voronoi_volume_A3": 13.5}, "guest_to_neighbours_A": {"Si": [2.57, 2.58, 2.61, 2.61, 2.61, 2.61, 2.62, 2.62, 2.77, 2.83], "Mo": [3.13, 3.14, 3.15, 3.18]}, "guest_Voronoi_volume_A3": 13.7, "largest_move_of_the_host_A": 0.1, "guest_Bader_charge_e": -0.66, "guest_Hirshfeld_moment_muB": 0.0, "segregation_energy_eV": -0.2}}, {"form": "in place of Mo, 3.5 Å from the plane", "such_places_per_nm2": 1.41, "r²SCAN": {"site_without_the_guest": {"neighbours": "10 Si at a mean 2.60 Å and 4 Mo at a mean 3.19 Å", "Voronoi_volume_A3": 13.2}, "guest_to_neighbours_A": {"Si": [2.42, 2.58, 2.58, 2.62, 2.62, 2.62, 2.64, 2.64, 2.67, 2.77], "Mo": [3.14, 3.14, 3.16, 3.16]}, "guest_Voronoi_volume_A3": 13.3, "largest_move_of_the_host_A": 0.07, "guest_Bader_charge_e": -0.75, "guest_Hirshfeld_moment_muB": 0.0, "segregation_energy_eV": -0.13}}, {"form": "in place of Mo, 3.4 Å from the plane (the tightest site)", "such_places_per_nm2": 1.41, "r²SCAN": {"site_without_the_guest": {"neighbours": "10 Si at a mean 2.60 Å and 4 Mo at a mean 3.19 Å", "Voronoi_volume_A3": 13.2}, "guest_to_neighbours_A": {"Si": [2.45, 2.59, 2.59, 2.62, 2.62, 2.62, 2.63, 2.63, 2.66, 2.76], "Mo": [3.14, 3.14, 3.15, 3.15]}, "guest_Voronoi_volume_A3": 13.3, "largest_move_of_the_host_A": 0.07, "guest_Bader_charge_e": -0.74, "guest_Hirshfeld_moment_muB": 0.0, "segregation_energy_eV": -0.12}}], "lowest_form": {"segregation_energy_eV": {"r²SCAN": -0.84, "PBEsol": -0.83, "RPBE": -0.83}, "agreement": "The methods agree on the sign. In r²SCAN, PBEsol and RPBE the interface binds the guest. They span 0.01 eV, or 1% of the largest."}, "cohesion": {"method": "The cell is parted between its two materials by 13 Å of vacuum, with a dipole correction, and relaxed. The change in the work of separation is the guest's energy on the faces less that in its lowest form at the interface (Rice and Wang's measure), so a positive one strengthens it and a negative one embrittles it. This is ideal brittle parting, with no plasticity, and it matters only as far as the guest gathers there. r²SCAN relaxed 2 of the potential's forms on the faces. The two materials stay joined at the cell's second interface.", "lab_check": "This sort missed its lab check, of the sign of a guest's effect on adhesion. With the guest in the lowest form that counted on either face, r²SCAN (in some cases r²SCAN+rVV10) had the right sign in 12 of 13 cases where it lowers a measured adhesion, and in 6 of 11 where it raises one (3 of 11 before we found values on oxides' faces unsound, and stopped counting them). With the guest kept on the wire's face those were 9 of 13 and 9 of 11. Most of the measurements are loose, and a bare face can be far more reactive than a real one.", "doubts": ["Some of these results are doubtful; see the notes after them."], "with_the_guest_on_the_face_of_the_wire": {"form": "in place of Mo, 0.3 Å beneath the outermost plane of the face of MoSi2", "r²SCAN": {"site_without_the_guest": {"neighbours": "8 Si at a mean 2.59 Å and 2 Mo at a mean 3.15 Å"}, "guest_to_neighbours_A": {"Si": [2.39, 2.39, 2.56, 2.56, 2.56, 2.56, 2.64, 2.65], "Mo": [3.04, 3.04]}, "largest_move_of_the_host_A": 0.05, "guest_Bader_charge_e": -0.98, "guest_Hirshfeld_moment_muB": 0.0, "change_in_work_function_eV": 0.26, "segregation_energy_eV": -1.66}, "PBEsol": {"guest_Hirshfeld_moment_muB": 0.0}, "RPBE": {"guest_Hirshfeld_moment_muB": 0.0}, "change_in_work_of_separation_eV_per_guest": {"r²SCAN": -0.83, "PBEsol": -0.77, "RPBE": -0.72}, "at_this_coverage": {"r²SCAN": {"J_m2": -0.19, "percent_of_the_clean_work": -4.3}}, "agreement": "The methods agree on the sign. In r²SCAN, PBEsol and RPBE it lowers the work of separation of the interface. They span 0.11 eV, or 13% of the largest."}, "with_the_guest_on_the_face_of_the_other_material": {"form": "1.8 Å beyond the outermost plane of the face of TiN, with one Mo site left empty on the other face", "r²SCAN": {"site_without_the_guest": {"neighbours": "8 Si at a mean 2.59 Å and 2 Mo at a mean 3.15 Å"}, "guest_to_neighbours_A": {"Ti": [2.38, 2.39, 2.4]}, "largest_move_of_the_host_A": 0.11, "guest_Bader_charge_e": -1.21, "guest_Hirshfeld_moment_muB": 0.11, "change_in_work_function_eV": -0.25, "segregation_energy_eV": 1.38}, "PBEsol": {"guest_Hirshfeld_moment_muB": 0.04}, "RPBE": {"guest_Hirshfeld_moment_muB": 0.07}, "change_in_work_of_separation_eV_per_guest": {"r²SCAN": 2.22, "PBEsol": 2.32, "RPBE": 1.87}, "at_this_coverage": {"r²SCAN": {"J_m2": 0.5, "percent_of_the_clean_work": 11.6}}, "agreement": "The methods agree on the sign. In r²SCAN, PBEsol and RPBE it raises the work of this parting, which isn't the easiest. They span 0.45 eV, or 19% of the largest."}, "notes_on_the_results": {"doubts": ["In r²SCAN, PBEsol and RPBE, on the faces, the cell without the guest is magnetic, and the guest can change its moments.", "The clean MoSi2 parts more easily within itself, so this isn't where the joint would break, and its own atoms may also gain by staying on the other face."]}}, "structure": {"about": "The lowest form at the interface, relaxed in r²SCAN, in Å, from the guest outwards. The interface is normal to z.", "cell": [[9.035, 0.0, 0.0], [4.496, 7.837, 0.0], [1.122, 0.65, 23.159]], "atoms": "Ru 0.00 0.00 0.00; Si 1.12 0.65 -2.04; Si -1.13 -0.66 -2.03; Ti -0.01 -0.02 2.56; Si -2.22 1.30 0.34; Si 0.03 -2.58 0.35; Si 2.26 1.30 0.34; Si -0.04 2.63 0.36; Si 2.27 -1.35 0.36; Si -2.33 -1.36 0.36; Mo -1.14 1.95 -2.03; Mo 1.13 -1.97 -2.03; Ti 1.48 2.59 2.56; Ti 3.00 -0.01 2.56; Ti -3.01 -0.02 2.57; Ti -1.51 -2.62 2.57; Ti -1.52 2.60 2.60; Si 1.12 3.25 -2.01; Si 3.38 -0.65 -2.01; Ti 1.51 -2.62 2.60; Si -3.39 0.64 -2.01; Si -1.13 -3.27 -2.01; N -0.01 1.72 3.71; N 1.49 -0.88 3.71; N -1.51 -0.88 3.71; Mo 0.00 -0.01 -4.30; Mo 3.35 1.94 -2.04; Mo -3.36 -1.95 -2.04; Mo 2.25 3.91 0.20; Mo 4.51 0.00 0.20; Si -0.02 2.59 -4.29; Si -2.25 1.30 -4.29; Si 2.24 -1.32 -4.29; Si 0.01 -2.61 -4.29; Si -2.27 -1.32 -4.31; Si 2.26 1.31 -4.32; N 2.99 1.72 3.70; N -3.02 1.72 3.70; N 0.00 -3.49 3.70; Ti 1.49 0.86 4.91; Ti -1.52 0.85 4.91; Ti -0.01 -1.75 4.91; Si 4.53 2.62 0.02; Si -4.54 -2.64 0.00; Ti 4.48 2.59 2.49; Ti -4.50 -2.62 2.46; N -4.53 -0.88 3.70; N -3.01 -3.50 3.70; Ti -0.02 3.48 4.91; Ti -3.02 -1.76 4.90; Ti 3.01 -1.76 4.91; N -0.01 -0.01 6.17; Mo -4.52 -0.01 -4.30; Mo -2.25 -3.93 -4.30; Si -1.11 -0.65 -6.56; Ti 3.00 3.47 4.87; Si 1.12 0.64 -6.56; Ti 4.51 0.86 4.87; Si 4.48 2.59 -4.31; Si -4.50 -2.61 -4.30; N 1.48 2.60 6.14; N 3.00 -0.02 6.14; N -1.51 2.60 6.15; N -3.02 -0.03 6.14; N -1.52 -2.62 6.14; N 1.51 -2.62 6.15; Si 5.65 3.27 -2.07; Si -5.67 -3.29 -2.08; Mo -1.14 1.95 -6.56; Mo 1.13 -1.97 -6.56; Si 1.13 3.26 -6.57; Si 3.40 -0.65 -6.57; Si -3.41 0.64 -6.57; Si -1.14 -3.29 -6.57; Ti -1.50 -0.88 7.42; Ti -0.02 1.72 7.43; Ti 1.49 -0.88 7.44; Mo -3.39 -1.97 -6.56; Mo 3.38 1.95 -6.57; Mo 6.75 3.91 0.18; N -6.02 -3.49 3.71; N 4.50 2.60 6.11; N -4.52 -2.63 6.15; Ti 2.98 1.72 7.35; Ti -3.01 1.72 7.35; Ti 0.00 -3.48 7.35; Ti 6.00 3.47 4.89; Ti -4.52 -0.88 7.39; Ti -3.01 -3.49 7.39; N 1.50 0.86 8.60; N -1.52 0.86 8.60; N 0.00 -1.76 8.60; Mo 0.01 0.00 -8.81; Mo -6.77 -3.93 -4.31; Si -2.28 -1.33 -8.78; Si -0.01 2.60 -8.84; Si -2.26 1.30 -8.84; Si 2.25 -1.32 -8.84; Si 0.01 -2.62 -8.84; Si 5.63 3.26 -6.56; Si -5.66 -3.28 -6.56; Si 2.26 1.30 -8.89; N -3.02 -1.76 8.60; N -0.02 3.47 8.61; N 3.01 -1.75 8.61; N 2.98 3.48 8.54; N 4.50 0.84 8.54; Ti 0.01 0.00 9.81; Mo -4.53 0.00 -8.85; Mo -2.25 -3.93 -8.85; Ti -6.02 -3.50 7.39; Ti -3.03 0.01 9.71; Ti -1.50 -2.65 9.71; Si -4.49 -2.61 -8.78; Ti -1.56 2.60 9.75; Ti 1.52 2.60 9.76; Ti 3.02 0.02 9.76; Ti 1.49 -2.65 9.75; Si 4.50 2.60 -8.90; Ti 4.50 2.60 9.51; Si -1.15 -0.67 -10.87; N 6.02 3.48 8.54; Ti -4.53 -2.63 9.84; Si 1.09 0.62 -11.16; Mo -1.14 1.94 -11.05; Mo 1.12 -1.97 -11.05; Si -3.38 0.60 -11.17; Si -1.15 -3.25 -11.17; Mo -3.38 -1.96 -11.03; Si 1.07 3.32 -11.20; Si 3.42 -0.73 -11.20; Mo 3.38 1.95 -11.12; Mo -6.79 -3.94 -8.81; Si -5.62 -3.27 -10.85; Si 5.70 3.30 -11.19"}, "run_times": ["relaxations with the learned potential PET-MAD, which propose the guest's sites, 3 runs (81 to 135 atoms): 60 to 183 s each on 16 vCPUs (AMD EPYC, Intel Xeon).", "r²SCAN relaxation, 11 runs (81 to 135 atoms): 51 to 1,054 s each on 8 vCPUs (AMD EPYC, Intel Xeon).", "r²SCAN single point, with a search for lower electronic states, in the DFT code, 4 runs (81 atoms): 231 to 425 s each on 8 vCPUs (AMD EPYC).", "PBEsol stresses of the perfect crystal, for its lattice, in the DFT code (3 atoms): 20 s on 16 vCPUs (AMD EPYC).", "PBEsol single point, with a search for lower electronic states, in the DFT code, 4 runs (81 atoms): 170 to 579 s each on 8 vCPUs (AMD EPYC, Intel Xeon).", "RPBE stresses of the perfect crystal, for its lattice, in the DFT code (3 atoms): 19 s on 16 vCPUs (AMD EPYC).", "RPBE single point, with a search for lower electronic states, in the DFT code, 4 runs (81 atoms): 97 to 257 s each on 8 vCPUs (AMD EPYC, Intel Xeon).", "r²SCAN single point, with a search for lower electronic states, in the DFT code, 2 runs (135 atoms): 37 to 137 s each on one H200.", "r²SCAN single point, with a search for lower electronic states, in the DFT code, 6 runs (135 atoms): 517 to 688 s each on 16 vCPUs (AMD EPYC, Intel Xeon).", "PBEsol single point, with a search for lower electronic states, in the DFT code (135 atoms): 657 s on 16 vCPUs (Intel Xeon).", "PBEsol single point, with a search for lower electronic states, in the DFT code, 2 runs (135 atoms): 19 to 51 s each on one H200.", "RPBE single point, with a search for lower electronic states, in the DFT code (135 atoms): 412 s on 16 vCPUs (AMD EPYC).", "RPBE single point, with a search for lower electronic states, in the DFT code, 6 runs (135 to 432 atoms): 21 to 65 s each on one H100.", "r²SCAN relaxation (135 atoms): 44 s on one H200.", "r²SCAN relaxation, 3 runs (135 atoms): 572 to 965 s each on 16 vCPUs (AMD EPYC).", "r²SCAN single point, with a search for lower electronic states, in the DFT code, in which at least one calculation stopped for want of memory, 2 runs: 134 to 249 s each on 16 vCPUs (AMD EPYC, Intel Xeon).", "r²SCAN single point, with a search for lower electronic states, in the DFT code, 3 runs (135 to 432 atoms): 69 to 164 s each on one H100.", "r²SCAN single point, with a search for lower electronic states, in the DFT code (135 atoms): 1,514 s on 32 vCPUs (Intel Xeon).", "PBEsol single point, with a search for lower electronic states, in the DFT code, 4 runs (135 to 432 atoms): 30 to 56 s each on one H100.", "rev-vdW-DF2 stresses of the perfect crystal, for its lattice, in the DFT code (3 atoms): 36 s on 16 vCPUs (Intel Xeon).", "rev-vdW-DF2 single point, with a search for lower electronic states, in the DFT code, 2 runs (81 atoms): 118 to 126 s each on 8 vCPUs (AMD EPYC).", "r²SCAN relaxation (432 atoms): 15 s on one H100.", "rev-vdW-DF2 single point, with a search for lower electronic states, in the DFT code, 2 runs (432 atoms): 35 to 38 s each on one H100."]}